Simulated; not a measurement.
{"formula": "VRh3", "space_group": "Pm-3m", "property": "phonon-limited electrical resistivity", "method": {"name": "Harmonic phonons and their coupling to the electrons by linear response in r²SCAN, without spin–orbit coupling, and then the Boltzmann equation, whose result our own script scales to the converged plasma energy", "program": "dft", "known_error": "In our tests it gave 0.35 to 1.6 times the measured resistivities of 37 compounds, and typically 0.85 times."}, "notes": ["The mesh of phonons stands for a supercell 13 Å wide. The electrons' smearing of 0.4 eV, with which the phonons were calculated, can hide a weak charge-density wave. For the sums over the Fermi surface, the phonons and their coupling were interpolated onto a much denser mesh.", "The wire is a square one along an edge of the cubic cell, whose walls scatter every electron diffusely. Wires in other directions may differ: in our two tests on cubic metals, they gave up to 7% more in NiAl, and about twice as much in ReO₃.", "The mean free path isn't scaled to the converged plasma energy, and its convergence with the mesh for the Fermi surface wasn't checked. With an eighth of the points on the mesh for the Fermi surface, the resistivity comes out within 1%, and the wire's differs by under 1%. The full mesh's density of states is within 3% of the converged one. The phonons' own mesh wasn't refined.", "In our tests on 20 superconductors, λ in r²SCAN was typically 1.5 times the value inferred from experiment.", "The remaining notes are on the crystal's structure and ground state.", "A real form can lie above another if it is made at high pressure or temperature. DFT can also misrank two forms, as r²SCAN puts rutile above anatase, and hcp Co above bcc."], "caution": "The crystal's structure or ground state is in some doubt; see the notes after the results.", "structure": {"cell": {"a": 3.774}, "sites": [["V", "1a", 0, 0, 0], ["Rh", "3c", 0, 0.5, 0.5]], "relaxed_in": "r²SCAN", "starting_structure": "a measured one from the Crystallography Open Database"}, "values": {"resistivity_300K_microohm_cm": 10, "resistivity_rise_300K_percent_per_K": 0.37, "resistivity_77K_microohm_cm": 1.3, "resistivity_of_8nm_wire_along_best_of_three_axes_300K_microohm_cm": 23, "current_weighted_mean_free_path_300K_nm": 10, "drude_lifetime_300K_fs": 15, "electronic_thermal_conductivity_by_wiedemann_franz_300K_W_per_m_K": 70, "plasma_energy_eV": 5.7, "root_mean_square_fermi_speed_1e6_m_per_s": 0.57, "states_of_both_spins_at_fermi_level_per_eV_per_atom": 0.5, "electron_phonon_coupling_lambda": 0.29, "transport_electron_phonon_coupling": 0.29, "phonon_energy_below_which_half_of_the_transport_coupling_lies_meV": 21, "phonon_energy_below_which_half_of_the_resistivity_at_77K_lies_meV": 19}, "ground_state": {"method": "r²SCAN", "program": "dft", "energy_above_hull_meV_per_atom": 9, "magnetic_order": "none"}, "notes_on_the_results": {"notes": ["In μΩ cm, the resistivity is 1207 times the transport coupling, λ_tr, over the square of the plasma energy in eV, times 0.94 for how fully 300 K excites the phonons, and times 1.01 for the rest: the current favours the states that scatter least, and the bands change within kT of the Fermi level. The rise with temperature and the value at 77 K are by Ziman's formula, which at 77 K lay 10 to 80% above the full Boltzmann equation in our tests.", "The remaining notes are on the crystal's structure and ground state.", "The crystal lies 9 meV per atom above another structure of this formula, one from the Materials Project in space group P6_3/mmc."]}, "run_times": {"this_property": ["r²SCAN single point (4 atoms, 256 k-points): 4 s on 4 vCPUs (Intel Xeon Platinum 8488C).", "r²SCAN relaxation, 2 runs (4 atoms, 4 steps): 3 s (686 k-points) and 12 s (4,000 k-points) on 4 vCPUs (Intel Xeon 6975P-C).", "r²SCAN DFPT electron–phonon coupling with its ground state, Boltzmann resistivity and Eliashberg equations (4 atoms, 864 k-points, 32-point q-mesh, 16,384-point fine k- and q-mesh): 8.7 min on 16 vCPUs (AMD EPYC).", "Together these used 2.3 vCPU-hours."]}}